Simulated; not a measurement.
{"formula": "In6MoO12", "space_group": "R-3", "property": "point defect", "of": {"defect": "interstitial H"}, "method": {"name": "r²SCAN supercell at one k-point, searched from several starting structures in PBEsol, corrected for its size, and set against HSE06's band edges", "program": "VASP 6.6.1, with our DFT code for the band edges and the permittivity, and pydefect 0.10.1 for the correction", "known_error": "Hydrogen's levels were 0.07 eV from measured ones on average in eight semiconductors, though in wide gaps it came out deep where a shallow state is also seen; formation energies were 0.5 eV off for Schottky and Frenkel pairs, nearly all in halides, and a like calculation of neutral oxygen vacancies was 0.8 eV off."}, "notes": ["Charges from +1 to −1 were calculated, in a supercell of 76 atoms whose images lie 9.5 Å apart. There, at one mean-value k-point, away from Γ, VASP relaxed twelve defect structures with PBEsol, and then, with r²SCAN, the best at each charge that the defect held. A relaxation stops, often at its first step in the second functional, once it is predicted to gain under 4 meV more in the first or 8 meV in the second, and that gain is counted. One that runs out of steps may have up to 50 meV left. The size correction (after Kumagai and Oba) uses a static permittivity of 21 to 99 by axis.", "Only its likeliest places were calculated, so a lower one may have been missed. Only the nearest neighbours are listed, so longer bonds may be left out. In such a compound of Mo, HSE06's gap may be too wide as well as too narrow, and the levels' depths err with it. The edges' error also passes into the formation energies of charged states, and of those with a shallow or localised carrier.", "The remaining notes are on the crystal's structure and ground state.", "The gap in r²SCAN is typically 20 to 30% too narrow, by our tests."], "caution": "Some of these results are doubtful; see the notes after them.", "structure": {"cell": {"a": 9.508, "c": 8.951}, "sites": [["In", "18f", 0.0336, 0.2497, 0.6445], ["Mo", "3a", 0, 0, 0], ["O", "18f", 0.0172, 0.1768, 0.8814], ["O", "18f", 0.0195, 0.2187, 0.3946]], "relaxed_in": "r²SCAN", "starting_structure": "a calculated one from the Alexandria database"}, "values": {"host_band_gap_eV": 3.67, "stable_charges": [1], "further_charges_may_be_stable": true, "transition_levels": [], "formation_energy_with_fermi_level_at_valence_band_top_eV": {"+1": -2.45}, "formation_energy_with_fermi_level_in_mid_gap_eV": -0.62, "growth_for_these_energies": {"favours_the_defect": "most", "chemical_potentials_from_elements_at_0_K_eV": {"H": -0.71}, "in_equilibrium_with": ["H₂ gas at 1000 K and 1 bar"]}}, "ground_state": {"method": "r²SCAN", "program": "our DFT code", "energy_above_hull_meV_per_atom": 32, "magnetic_order": "none"}, "notes_on_the_results": {"notes": ["Aligned by the mean electrostatic potential, HSE06's valence-band top lies 0.74 eV below r²SCAN's, and its conduction-band bottom 0.20 eV above r²SCAN's, whose gap is 2.73 eV with the supercell's settings. Unless it is said below, a deep level stays put while those edges move, so its depth changes by that edge's shift.", "It isn't known whether the defect can turn negative.", "At a charge of +1, it has 1 O at 0.98 Å. At a charge of 0 the defect has the localised electron. 71% of its orbital is on one Mo. The Mo's 6 bonds to O, of 1.90 to 1.99 Å, change by between −0.03 and +0.11 Å.", "The following capture's numbers are only for information, and aren't settled, since the energy of one of its two charges isn't. At a charge of 0 the defect can capture a hole from the valence-band top, which frees 3.01 eV. The atoms then move, by 2.4 amu^½ Å in mass-weighted distance, and give 0.78 eV to phonons, so the emission peaks at 2.23 eV. Of that relaxation, 0.26 eV is the correction for the cell's size, mostly for the ions' polarisation beyond it. The motion and its forces are only those within the cell. By the forces that set off that motion, the phonons' mean energy is 64 meV, and so the Huang–Rhys factor is 12. That makes the band 0.53 eV wide at half its height in the cold, and 0.57 eV at 300 K. The two states' parabolas cross 1.6 eV up, which is the classical barrier to capture without light. Any error in HSE06's gap passes into these energies.", "An electron traps itself beside it by 0.66 eV, and in the perfect crystal by 0.64 eV, so the defect hardly binds it, and the energy and levels at a charge of 0 aren't counted.", "These numbers aren't settled, and are only for information. With the Fermi level at the valence-band top, the formation energy came out at 0.56 eV at a charge of 0 and 5.28 eV at −1. A localised carrier's energy is from an orbital of the distorted cell without it, and moves with its band edge from r²SCAN to HSE06. Counted from the valence-band top, the runs put the level (+1/0) at 3.01 eV.", "H₂ is taken as no richer than at 1000 K and 1 bar, and all else is at 0 K. Steam and hydrogen's other gaseous compounds are counted only as solids at 0 K, so in a crystal that hydrogen reduces easily the true formation energy is higher. With the Fermi level less than 2.45 eV above the valence-band top its energy is below zero, so it would form until it had pushed the Fermi level back."]}, "run_times": {"this_property": ["Our DFT code, r²SCAN single point (19 atoms, 54 k-points): 9 s on 4 vCPUs (Intel Xeon 6975P-C).", "Our DFT code, HSE06 single point with band energies (19 atoms, 54 k-points, bands at 3 k-points): 57 s on 16 vCPUs (AMD EPYC).", "Our DFT code, r²SCAN single point with band energies (19 atoms, 100 k-points, bands at 4 k-points): 5 s on 16 vCPUs (Intel Xeon).", "Our DFT code, r²SCAN DFPT Γ-point phonons, permittivity and Born charges with their ground state (19 atoms, 81 k-points, further k-points of its own for the field's response): 62 s on 16 vCPUs (AMD EPYC).", "Our DFT code, r²SCAN DFPT Γ-point phonons with their ground state (19 atoms, 275 k-points): 84 s on 16 vCPUs (AMD EPYC).", "pydefect, finite-size charge corrections, 20 runs: 2 to 4 s each on 4 vCPUs, summing to 49 s.", "Its runs, timed or not, include those on the perfect crystal, and any on an element, but not those behind its hull of competing phases."]}}